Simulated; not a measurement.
{"material": "amorphous B₆₃Sr₃₇ oxide", "family": "silicate glasses and oxynitrides", "design": {"base": "B", "second": "Sr", "second_percent": 37, "third": null, "third_percent": 0, "fourth": null, "fourth_percent": 0, "nitrogen": 0}, "nominal_atomic_percent": {"B": 27.21, "O": 56.8, "Sr": 15.98}, "method": "One cell of this glass, which learned potentials quenched from the melt and DFT then relaxed. One cell's values scatter about the glass's. Springs kept the hot anions from pairing. So fast a quench leaves more disorder than a real glass has, and the composition may really crystallise or unmix. VASP then calculated the cells in r²SCAN+rVV10 at one k-point, without spin. A cell counts as relaxed if no force is over 0.15 eV/Å. A learned potential proposes how the ions follow a strain or a field, and directions in which it slides are pinned. That can leave one cell's modulus a fifth too high. The moduli are Voigt's averages, an upper bound. Neighbours are counted within 1.32 times the cation's usual distance to its three nearest anions, and their means are over the cations. The mean bond length averages each kind of bond's median. The formation energy is from the elements' crystals and molecules, whose runs had their own cutoff and k-meshes, with no correction. The electrons' responses are plain r²SCAN's. The spectrum is of independent electrons on a finer mesh, with the empty bands raised by HSE06's shift. Tauc's line is fitted where α is 30,000 to 200,000 per cm, and no gap is given where it ends well below the cells' lowest transitions. The index is at 633 nm, from ε∞ in a finite field, with that spectrum's dispersion.", "check_against_measurements": {"summary": "Against measurements on dense films and bulk glasses of oxides and oxynitrides, this method's mean error, and its root-mean-square error in a change, were: density 1% low and 5% (45 cases); Young's modulus 18% low and 21% (29 cases); index 1% high and 3% (34 cases); dielectric constant κ 3% low and 37% (76 cases); Tauc gap 13% low and 23% (31 cases, and 1 with no value). Over amorphous materials of all sorts, they were 1% high and 2% for 50 bond lengths, and 1% high and 13% for 53 coordination numbers. No formation energy or thermal conductivity was compared.", "properties": {"density": {"bar": "met", "least_change_taken_as_resolved": "12%"}, "Young's modulus": {"bar": "missed, with an error in a change of 21% (23% among films), against a bar of 11% and 64% for predicting no change", "least_change_taken_as_resolved": "26%"}, "refractive index": {"bar": "missed, with an error in a change of 4.1% among films, against a bar of 3.5% and 19% for predicting no change", "least_change_taken_as_resolved": "7%"}, "dielectric constant κ": {"bar": "missed, with an error in a change of 37% (45% among films), against a bar of 15% and 90% for predicting no change", "least_change_taken_as_resolved": "57%"}, "Tauc gap": {"bar": "missed, with an error in a change of 23%, against a bar of 9% and 39% for predicting no change", "least_change_taken_as_resolved": "26%"}, "mean bond length": {"bar": "missed, with an error in a change of 2.7% among films, against a bar of 2% and 22% for predicting no change", "least_change_taken_as_resolved": "4%"}, "mean coordination number": {"bar": "missed, with an error in a change of 13% (15% among films), against a bar of 10% and 69% for predicting no change", "least_change_taken_as_resolved": "17%"}}}, "atoms_in_the_cell": {"B": 28, "O": 58, "Sr": 16}, "density_g_per_cm3": 3.4, "youngs_modulus_gpa": 56.687, "mean_coordination": 4.818, "mean_bond_length_angstrom": 2.094, "formation_energy_ev_per_atom": -2.887, "static_dielectric_constant": 8.051, "refractive_index": 1.631, "tauc_gap_ev": 6.46, "bulk_modulus_gpa": 56.873, "shear_modulus_gpa": 21.249, "electronic_dielectric_constant": 2.622, "hse06_gap_between_levels_at_gamma_ev": 6.011, "failures": [], "structure_from_the_learned_potential": {"cubic_cell_side_angstrom": 10.89, "positions_angstrom": {"B": [[4.319, 4.048, 6.377], [6.626, 4.876, 10.198], [2.583, 7.964, 10.571], [2.637, 5.765, 5.403], [1.475, 6.486, 1.429], [10.006, 3.251, 3.481], [4.736, 7.65, 1.039], [3.226, 9.575, 8.516], [4.097, 8.876, 6.269], [8.359, 3.094, 5.466], [4.174, 1.208, 2.991], [8.773, 7.537, 6.01], [4.22, 1.636, 10.493], [8.079, 6.801, 10.349], [9.824, 2.36, 8.292], [2.102, 5.112, 7.772], [8.738, 9.053, 0.14], [4.505, 4.076, 0.36], [5.809, 5.588, 1.951], [0.601, 3.37, 8.55], [10.371, 10.711, 5.903], [6.512, 8.792, 5.644], [1.71, 6.773, 3.871], [5.19, 0.06, 8.721], [8.849, 0.614, 0.131], [2.304, 4.374, 10.041], [2.794, 0.333, 1.039], [8.38, 0.876, 4.663]], "O": [[2.33, 8.821, 9.544], [1.326, 4.025, 7.478], [8.91, 6.203, 0.27], [2.92, 7.047, 4.785], [6.546, 9.688, 4.693], [2.317, 6.048, 6.84], [7.895, 4.089, 6.215], [3.044, 4.305, 0.267], [2.991, 1.028, 10.738], [4.563, 9.796, 9.104], [5.226, 4.722, 10.146], [3.429, 8.507, 7.427], [1.538, 7.433, 0.387], [8.787, 8.913, 1.46], [7.575, 0.733, 0.496], [8.122, 8.191, 10.102], [7.609, 8.287, 6.366], [6.097, 0.173, 7.734], [3.21, 1.627, 3.833], [1.675, 10.541, 1.261], [4.248, 2.716, 6.598], [3.856, 0.34, 1.915], [9.249, 10.209, 10.385], [5.746, 6.709, 1.144], [0.58, 5.507, 1.459], [2.633, 5.28, 9.03], [2.356, 6.629, 2.505], [7.054, 6.114, 9.647], [3.59, 4.659, 5.297], [9.818, 7.537, 6.855], [7.609, 1.94, 5.259], [0.28, 2.692, 3.108], [9.147, 3.944, 2.711], [5.506, 1.368, 3.162], [7.418, 3.874, 10.541], [6.708, 5.442, 2.912], [9.654, 3.111, 4.907], [8.407, 0.767, 3.353], [0.451, 10.74, 4.943], [3.646, 9.831, 5.448], [1.225, 3.561, 9.843], [5.332, 8.184, 6.14], [10.641, 10.345, 7.178], [3.877, 7.5, 10.82], [2.574, 10.687, 8.019], [8.729, 1.673, 8.239], [4.956, 1.274, 9.41], [5.147, 4.856, 7.103], [4.943, 4.514, 1.682], [4.679, 8.674, 1.863], [0.321, 1.97, 8.2], [0.724, 7.748, 3.876], [4.705, 2.62, 0.393], [10.044, 3.759, 8.536], [9.905, 1.437, 0.328], [8.659, 6.716, 4.938], [1.41, 5.46, 4.587], [9.02, 0.106, 5.616]], "Sr": [[9.389, 6.67, 2.587], [2.391, 3.915, 2.863], [9.916, 3.982, 0.306], [5.318, 0.83, 5.489], [6.663, 10.119, 2.258], [10.635, 0.345, 2.566], [6.38, 5.805, 5.196], [2.794, 9.168, 3.19], [7.04, 2.776, 1.934], [0.791, 0.002, 9.675], [6.552, 2.85, 8.183], [10.236, 5.182, 6.195], [8.356, 10.057, 8.014], [1.153, 8.509, 6.309], [4.831, 6.785, 8.599], [2.064, 1.303, 6.223]]}}, "structure_relaxed_by_dft": {"cubic_cell_side_angstrom": 10.874, "positions_angstrom": {"B": [[4.285, 4.045, 6.366], [6.618, 4.863, 10.162], [2.565, 7.945, 10.536], [2.589, 5.766, 5.397], [1.462, 6.467, 1.418], [10.003, 3.231, 3.5], [4.735, 7.645, 1.047], [3.215, 9.54, 8.477], [4.114, 8.847, 6.22], [8.336, 3.103, 5.474], [4.171, 1.195, 2.938], [8.789, 7.527, 6.029], [4.168, 1.647, 10.462], [8.08, 6.773, 10.296], [9.815, 2.362, 8.296], [2.097, 5.112, 7.769], [8.727, 9.023, 0.12], [4.495, 4.094, 0.378], [5.834, 5.602, 1.946], [0.635, 3.347, 8.555], [10.353, 10.7, 5.942], [6.537, 8.78, 5.634], [1.682, 6.791, 3.864], [5.156, 0.065, 8.699], [8.856, 0.61, 0.136], [2.3, 4.414, 10.058], [2.765, 0.31, 1.002], [8.369, 0.876, 4.668]], "O": [[2.312, 8.772, 9.477], [1.38, 3.976, 7.476], [8.895, 6.18, 0.255], [2.908, 7.043, 4.786], [6.591, 9.691, 4.694], [2.249, 6.057, 6.832], [7.87, 4.092, 6.238], [3.039, 4.385, 0.307], [2.935, 1.034, 10.692], [4.543, 9.778, 9.101], [5.216, 4.727, 10.129], [3.464, 8.48, 7.39], [1.523, 7.395, 0.356], [8.755, 8.876, 1.442], [7.577, 0.727, 0.499], [8.124, 8.166, 10.046], [7.621, 8.28, 6.378], [6.06, 0.174, 7.704], [3.21, 1.62, 3.789], [1.665, 10.467, 1.229], [4.263, 2.706, 6.576], [3.843, 0.334, 1.861], [9.239, 10.189, 10.365], [5.751, 6.699, 1.1], [0.575, 5.477, 1.459], [2.603, 5.323, 9.035], [2.333, 6.637, 2.5], [7.059, 6.086, 9.578], [3.522, 4.634, 5.299], [9.837, 7.523, 6.873], [7.584, 1.948, 5.248], [0.3, 2.658, 3.154], [9.141, 3.899, 2.707], [5.508, 1.338, 3.114], [7.405, 3.858, 10.518], [6.737, 5.495, 2.912], [9.636, 3.126, 4.928], [8.416, 0.762, 3.355], [0.46, 10.732, 4.991], [3.669, 9.816, 5.41], [1.253, 3.552, 9.849], [5.348, 8.145, 6.081], [10.597, 10.319, 7.222], [3.869, 7.536, 10.812], [2.56, 10.65, 7.963], [8.71, 1.688, 8.239], [4.929, 1.278, 9.393], [5.092, 4.879, 7.093], [4.984, 4.508, 1.691], [4.687, 8.633, 1.916], [0.325, 1.951, 8.214], [0.714, 7.786, 3.876], [4.638, 2.633, 0.387], [10.057, 3.763, 8.528], [9.917, 1.427, 0.337], [8.664, 6.699, 4.958], [1.36, 5.473, 4.572], [9.007, 0.125, 5.637]], "Sr": [[9.348, 6.631, 2.593], [2.372, 3.92, 2.87], [9.907, 3.963, 0.3], [5.308, 0.828, 5.444], [6.669, 10.078, 2.257], [10.648, 0.314, 2.593], [6.375, 5.812, 5.201], [2.796, 9.163, 3.199], [7.042, 2.754, 1.92], [0.775, 10.832, 9.637], [6.52, 2.84, 8.148], [10.232, 5.175, 6.243], [8.316, 10.057, 8.02], [1.165, 8.521, 6.343], [4.825, 6.786, 8.605], [2.061, 1.35, 6.204]]}}, "run_times": ["melt and quench on the learned potential PET-MAD-S 1.6 (with VASP's single points, to correct its pressure), 6 runs (97 to 102 atoms): 5,573 to 7,190 s each on 4 vCPUs (AMD EPYC).", "r²SCAN+rVV10 relaxation in VASP, 6 runs (97 to 102 atoms): 400 to 1,805 s each on 16 vCPUs (AMD EPYC, Intel Xeon).", "r²SCAN response to a field in VASP, 4 runs (97 to 102 atoms): 604 to 1,749 s each on 16 vCPUs (AMD EPYC, Intel Xeon).", "r²SCAN+rVV10 force constants in VASP, 4 runs (97 to 102 atoms): 419 to 858 s each on 16 vCPUs (AMD EPYC).", "r²SCAN+rVV10 elastic constants in VASP, 5 runs (97 to 102 atoms): 1,308 to 1,887 s each on 16 vCPUs (AMD EPYC, Intel Xeon).", "HSE06 levels in VASP, 4 runs (97 to 102 atoms): 102 to 195 s each on 16 vCPUs (AMD EPYC, Intel Xeon).", "r²SCAN optical spectrum in VASP, 4 runs (97 to 102 atoms): 403 to 975 s each on 16 vCPUs (AMD EPYC, Intel Xeon).", "r²SCAN+rVV10 elastic constants in VASP, with no result: 1,884 s on 16 vCPUs (AMD EPYC)."]}